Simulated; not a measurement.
{"material": "amorphous SiO₂/largely crystalline HfO₂ with an oxide layer of Nd", "family": "dipole layers between amorphous silica and largely crystalline hafnia", "design": {"dopant": "Nd", "codopant": null, "share": 50}, "added_cations_1e14_per_cm2": {"Nd": 7.26}, "method": "Learned potentials made this structure. NEP89 quenched the two films, and PET-MAD relaxed them, and then, with every mass set to 25 u, melted the middle of the stack at 5000 K, held it at 3200 K for 4.5 ps, cooled it to 1400 K in 9 ps and then to 100 K, and relaxed it. r²SCAN in our DFT code at 500 eV (PAW, Γ point, dipole correction) then relaxed it for up to 12 steps, towards 0.12 eV/Å. Atoms tagged 0 stayed where the potentials put them, and those tagged 2 moved as one body. The undoped stacks' and crystalline oxides' values were calculated beforehand in our DFT code, with the same PAW files. A threshold shift is the vacuum step of a blank, which is the same stack with a layer of HfO₂, less this stack's. The learned potential is poor for open 4f shells, so it melted La in place of Nd, and only the DFT relaxation tells the two apart. There Nd is trivalent, with its 4f electrons held in the core, so their levels are left out of the gap.", "check_against_measurements": "This method missed its check: for six elements, differences between mean shifts were 0.32 V off, where 0.25 was allowed and predicting no change gives 0.44. That supports a large change's direction, and not its size. The other quantities are unchecked. No measured shift was compared for Nd.", "limits": "There is no silicon channel, gate metal or fixed charge, and the layer was put at the interface by hand. The potentials have no explicit long-range electrostatics. PET-MAD's energies favour large dipoles more than r²SCAN's do, so it probably exaggerates differences between layers. The slab's free faces can set its gap. The melt's height is fixed by an assumed volume for each oxide, which the added thickness mostly repeats.", "note": "This is one small glass. Its step scatters from glass to glass by 0.6 to 1.2 V, depending on the layer, so only the mean of many is a prediction. A state's shares are as our DFT code divides it among the atoms, and another division would give other shares.", "caution": "Some of these results are doubtful; see the notes after them.", "zero_of_the_shifts": "The blank only adds HfO₂ to HfO₂, which should shift nothing, yet its vacuum step lies 0.26 ± 0.05 V from that of the stack with no layer, for an unknown cause. So the zero of these shifts is unsure by about that much, and those from the blank were mostly more negative than the measured ones.", "threshold_shift_of_all_cells_V": {"mean": -0.508, "standard_error": 0.069, "cells": 127, "mean_from_the_stack_with_no_layer": -0.242}, "r2SCAN": {"vacuum_step_hafnia_less_silica_eV": -0.82, "slab_gap_eV": 3.863, "highest_filled_state_shares": {"O": 0.95, "Si": 0.0, "Hf": 0.02, "Nd": 0.03}, "lowest_empty_state_shares": {"O": 0.4, "Si": 0.0, "Hf": 0.6, "Nd": 0.0}, "threshold_shift_V": -0.807, "largest_force_left_eV_per_angstrom": 0.056, "dopants": {"Nd": {"effective_coordination_number": 5.68, "oxygen_bond_angstrom": 2.408, "share_of_its_oxygens_on_Si": 0.53, "share_of_its_oxygens_on_Hf": 0.53}}, "Si_O_Si_bridges": 41, "oxygens_on_one_Si": 14, "O_O_bonds": 0}, "structure_from_the_learned_potentials": {"cell_angstrom": [10.5, 10.5, 30.0], "elements": "O O O Si O Si Si Si O O O O O O Si O Si Si O O O O O O Si O Si O O Si Si Si O Si O O O Si Si O O O O O O O O Si O O O Si O Si O O O O O O Si O Si O Si O Si O Si O Si O O O O O O O Hf O O O O O O Hf Hf Hf O Hf O Hf O O Hf O O O O O O O O O O Hf O O Hf O O O O Hf O Hf Hf O O O O Hf O Hf O O Hf O O O Hf Hf O O Hf Hf Hf Hf O Hf Hf O O Hf O O Nd O O O Nd Nd Nd O Nd Nd O Nd O O O O O Nd", "tags": "10100011111111100111100011000101010111110011101110101110000000100111000011211211212212221111122212121121122211221111222221211221111121222221222111111111111111111111", "positions_angstrom": [[5.178, 5.208, 10.328], [4.009, 0.845, 5.98], [2.266, 10.056, 12.635], [4.506, 9.771, 6.095], [3.148, 3.468, 6.447], [2.521, 4.906, 7.044], [3.564, 5.045, 9.958], [9.241, 2.958, 9.454], [7.814, 0.128, 14.646], [0.669, 4.277, 12.299], [3.346, 6.627, 10.464], [10.154, 4.764, 14.77], [1.703, 1.896, 11.952], [7.494, 8.583, 12.573], [6.879, 2.764, 11.565], [4.399, 2.02, 8.34], [7.486, 9.611, 6.286], [4.867, 1.172, 9.699], [4.02, 1.398, 13.076], [3.506, 0.723, 10.469], [9.237, 0.057, 12.36], [7.993, 0.663, 6.145], [10.472, 0.589, 6.529], [8.596, 8.468, 5.872], [8.508, 1.001, 13.489], [9.325, 7.789, 15.632], [9.773, 7.464, 6.428], [3.448, 8.718, 5.384], [9.188, 4.302, 8.557], [3.0, 0.857, 11.995], [3.411, 1.947, 7.042], [6.036, 8.043, 13.051], [0.634, 7.739, 5.538], [1.283, 3.262, 11.219], [2.069, 1.305, 7.701], [10.147, 8.167, 12.738], [9.55, 2.069, 14.067], [8.956, 8.995, 11.978], [6.11, 4.526, 16.096], [8.2, 2.994, 10.666], [2.666, 6.396, 6.336], [0.243, 10.16, 8.925], [9.035, 8.761, 10.368], [5.194, 7.898, 11.614], [6.69, 7.903, 17.395], [9.349, 5.873, 6.355], [5.742, 10.263, 9.696], [1.005, 4.619, 13.88], [1.006, 7.948, 10.22], [8.902, 1.745, 8.423], [5.692, 2.245, 10.598], [9.834, 4.478, 7.069], [2.666, 3.942, 10.653], [7.084, 5.257, 13.392], [0.25, 2.902, 10.048], [1.863, 9.152, 7.224], [10.144, 7.732, 8.005], [6.03, 9.548, 5.513], [9.42, 3.087, 6.263], [0.948, 4.583, 7.218], [9.185, 1.55, 6.823], [3.348, 5.159, 8.401], [5.009, 6.849, 10.414], [7.209, 9.273, 7.849], [2.166, 7.961, 6.109], [7.186, 1.661, 12.726], [10.349, 8.627, 9.368], [5.248, 8.893, 14.149], [1.078, 0.036, 7.585], [4.611, 9.432, 7.692], [5.838, 8.989, 8.647], [5.655, 7.423, 9.036], [10.445, 6.03, 19.005], [5.202, 7.765, 21.056], [1.725, 4.266, 24.564], [4.998, 2.512, 18.801], [0.081, 7.794, 20.974], [4.164, 0.757, 24.614], [1.366, 7.609, 18.999], [8.053, 4.573, 20.282], [1.76, 2.519, 22.607], [10.378, 9.218, 18.8], [1.724, 0.766, 24.56], [6.977, 7.76, 24.565], [7.07, 4.325, 17.413], [5.602, 4.26, 23.091], [0.353, 4.263, 23.088], [8.27, 6.009, 24.188], [10.487, 4.239, 21.002], [9.074, 2.607, 20.596], [7.606, 9.826, 19.282], [3.842, 5.953, 20.473], [5.428, 6.013, 19.175], [4.167, 4.259, 24.615], [5.601, 0.758, 23.092], [9.414, 0.762, 24.616], [10.087, 2.732, 18.93], [1.762, 9.511, 22.606], [7.643, 1.327, 17.26], [9.417, 4.261, 24.614], [4.963, 9.38, 19.051], [2.546, 5.874, 18.771], [9.733, 2.514, 22.798], [2.738, 4.233, 20.657], [7.245, 4.702, 14.914], [8.268, 9.509, 24.19], [9.738, 9.514, 22.801], [4.485, 2.509, 22.801], [9.269, 9.397, 20.436], [2.763, 7.83, 20.413], [7.012, 6.012, 22.605], [9.736, 6.011, 22.795], [0.918, 4.046, 17.142], [6.393, 4.032, 19.318], [9.883, 0.751, 20.955], [1.149, 4.208, 19.134], [8.267, 2.511, 24.191], [4.486, 9.508, 22.798], [7.013, 9.505, 22.608], [6.976, 4.263, 24.561], [1.726, 7.76, 24.558], [6.238, 0.772, 18.538], [1.762, 6.008, 22.602], [9.79, 6.708, 14.169], [5.464, 10.397, 16.81], [4.487, 6.009, 22.798], [0.35, 0.764, 23.091], [7.346, 2.208, 19.735], [8.105, 7.574, 20.362], [5.187, 4.172, 20.966], [3.896, 9.57, 20.73], [3.696, 2.406, 20.427], [9.418, 7.759, 24.611], [2.67, 0.56, 20.244], [0.353, 7.76, 23.086], [5.605, 7.758, 23.091], [3.017, 6.008, 24.187], [3.016, 2.51, 24.19], [4.166, 7.758, 24.615], [9.353, 6.036, 20.658], [3.018, 9.507, 24.189], [7.01, 2.509, 22.608], [6.973, 0.76, 24.561], [6.41, 7.916, 19.342], [5.371, 3.113, 15.758], [2.796, 1.332, 16.107], [5.501, 0.98, 14.809], [2.452, 2.654, 18.768], [4.924, 5.61, 16.245], [6.017, 6.481, 13.507], [2.025, 7.873, 12.112], [8.57, 9.638, 16.721], [1.599, 0.523, 18.009], [2.353, 8.651, 17.633], [1.285, 1.176, 14.441], [3.162, 3.656, 16.576], [6.531, 4.106, 12.398], [9.306, 3.018, 16.554], [2.03, 3.546, 14.455], [5.131, 0.778, 20.971], [10.451, 0.786, 16.399], [8.452, 5.916, 12.928], [1.368, 6.249, 13.796], [4.624, 8.156, 16.546]]}, "structure_after_r2SCAN": {"cell_angstrom": [10.5, 10.5, 30.0], "elements": "O O O Si O Si Si Si O O O O O O Si O Si Si O O O O O O Si O Si O O Si Si Si O Si O O O Si Si O O O O O O O O Si O O O Si O Si O O O O O O Si O Si O Si O Si O Si O Si O O O O O O O Hf O O O O O O Hf Hf Hf O Hf O Hf O O Hf O O O O O O O O O O Hf O O Hf O O O O Hf O Hf Hf O O O O Hf O Hf O O Hf O O O Hf Hf O O Hf Hf Hf Hf O Hf Hf O O Hf O O Nd O O O Nd Nd Nd O Nd Nd O Nd O O O O O Nd", "tags": "10100011111111100111100011000101010111110011101110101110000000100111000011211211212212221111122212121121122211221111222221211221111121222221222111111111111111111111", "positions_angstrom": [[5.202, 5.19, 10.288], [4.009, 0.845, 5.98], [2.274, 9.915, 12.604], [4.506, 9.771, 6.095], [3.148, 3.468, 6.447], [2.521, 4.906, 7.044], [3.589, 4.982, 9.957], [9.27, 2.947, 9.453], [7.859, -0.05, 14.649], [0.708, 4.117, 12.279], [3.336, 6.545, 10.521], [10.229, 4.567, 14.744], [1.748, 1.763, 11.916], [7.516, 8.456, 12.541], [6.935, 2.646, 11.573], [4.399, 2.02, 8.34], [7.486, 9.611, 6.286], [4.882, 1.144, 9.684], [4.075, 1.194, 13.036], [3.521, 0.643, 10.416], [9.308, -0.105, 12.389], [7.993, 0.663, 6.145], [10.472, 0.589, 6.529], [8.596, 8.468, 5.872], [8.569, 0.836, 13.514], [9.472, 7.623, 15.557], [9.773, 7.464, 6.428], [3.448, 8.718, 5.384], [9.188, 4.302, 8.557], [3.037, 0.705, 11.954], [3.411, 1.947, 7.042], [6.052, 7.932, 13.008], [0.634, 7.739, 5.538], [1.339, 3.137, 11.182], [2.069, 1.305, 7.701], [10.172, 7.97, 12.685], [9.637, 1.874, 14.119], [8.992, 8.852, 11.971], [6.246, 4.289, 16.014], [8.259, 2.932, 10.69], [2.666, 6.396, 6.336], [0.243, 10.16, 8.925], [9.062, 8.682, 10.355], [5.178, 7.891, 11.59], [6.946, 7.671, 17.277], [9.349, 5.873, 6.355], [5.77, 10.25, 9.69], [1.082, 4.454, 13.852], [1.078, 7.958, 10.153], [8.902, 1.745, 8.423], [5.738, 2.177, 10.592], [9.834, 4.478, 7.069], [2.723, 3.83, 10.618], [7.1, 5.154, 13.31], [0.299, 2.85, 9.994], [1.863, 9.152, 7.224], [10.144, 7.732, 8.005], [6.03, 9.548, 5.513], [9.42, 3.087, 6.263], [0.948, 4.583, 7.218], [9.185, 1.55, 6.823], [3.348, 5.159, 8.401], [4.995, 6.826, 10.402], [7.209, 9.273, 7.849], [2.166, 7.961, 6.109], [7.27, 1.541, 12.733], [10.379, 8.618, 9.362], [5.305, 8.739, 14.171], [1.078, 0.036, 7.585], [4.611, 9.432, 7.692], [5.838, 8.989, 8.647], [5.655, 7.423, 9.036], [10.692, 5.745, 18.875], [5.471, 7.46, 20.934], [2.004, 3.955, 24.432], [5.231, 2.24, 18.677], [0.366, 7.495, 20.83], [4.443, 0.446, 24.482], [1.637, 7.308, 18.872], [8.317, 4.286, 20.137], [2.039, 2.208, 22.475], [10.662, 8.958, 18.645], [2.003, 0.455, 24.428], [7.256, 7.45, 24.432], [7.271, 4.025, 17.277], [5.88, 3.949, 22.958], [0.632, 3.952, 22.956], [8.549, 5.698, 24.056], [10.747, 3.934, 20.873], [9.312, 2.306, 20.478], [7.888, 9.535, 19.138], [4.102, 5.633, 20.339], [5.697, 5.715, 19.068], [4.446, 3.948, 24.482], [5.88, 0.447, 22.959], [9.693, 0.451, 24.484], [10.288, 2.438, 18.797], [2.041, 9.2, 22.474], [7.834, 1.074, 17.199], [9.696, 3.95, 24.482], [5.233, 9.043, 18.942], [2.787, 5.564, 18.653], [10.012, 2.203, 22.666], [2.985, 3.91, 20.516], [7.321, 4.654, 14.834], [8.547, 9.198, 24.058], [10.017, 9.203, 22.668], [4.764, 2.198, 22.669], [9.554, 9.1, 20.282], [3.027, 7.52, 20.286], [7.29, 5.701, 22.473], [10.015, 5.7, 22.663], [1.11, 3.749, 17.018], [6.644, 3.735, 19.204], [10.132, 0.451, 20.832], [1.369, 3.899, 18.992], [8.546, 2.2, 24.059], [4.765, 9.197, 22.666], [7.292, 9.194, 22.475], [7.255, 3.952, 24.429], [2.005, 7.449, 24.426], [6.445, 0.487, 18.466], [2.041, 5.697, 22.47], [9.822, 6.49, 14.122], [5.539, 10.212, 16.769], [4.766, 5.698, 22.666], [0.629, 0.454, 22.959], [7.567, 1.916, 19.664], [8.388, 7.284, 20.237], [5.438, 3.874, 20.843], [4.152, 9.251, 20.606], [3.922, 2.094, 20.269], [9.697, 7.448, 24.478], [2.932, 0.229, 20.044], [0.632, 7.449, 22.954], [5.884, 7.447, 22.959], [3.296, 5.697, 24.054], [3.295, 2.2, 24.057], [4.445, 7.447, 24.482], [9.621, 5.737, 20.533], [3.297, 9.196, 24.056], [7.289, 2.198, 22.476], [7.252, 0.449, 24.429], [6.691, 7.604, 19.216], [5.548, 2.876, 15.597], [3.003, 1.088, 15.944], [5.56, 0.742, 14.761], [2.678, 2.346, 18.597], [5.016, 5.312, 16.247], [6.003, 6.354, 13.389], [1.964, 7.75, 12.091], [8.812, 9.468, 16.682], [1.886, 0.214, 17.818], [2.649, 8.386, 17.527], [1.406, 1.055, 14.359], [3.34, 3.374, 16.45], [6.518, 3.979, 12.372], [9.484, 2.73, 16.494], [2.135, 3.382, 14.39], [5.378, 0.47, 20.827], [10.654, 0.523, 16.305], [8.468, 5.795, 12.823], [1.427, 6.083, 13.738], [4.858, 7.976, 16.502]]}, "notes_on_the_results": {"known_limit": "Where our DFT code holds a lanthanide's 4f shell in the core, it uses pslibrary's PAW files with an added f projector. That projector was set by agreement with VASP, so a repeat in VASP isn't wholly independent. "}, "run_times": ["melt and quench of 2 cells with the learned potential PET-MAD, 64 runs (164 atoms): 2,869 to 5,592 s each on 4 vCPUs (AMD EPYC, Intel Xeon).", "r²SCAN relaxation in our DFT code, 127 runs (164 atoms): 146 to 1,504 s each on 16 vCPUs (AMD EPYC, Intel Xeon).", "HSE06 single point in our DFT code, 4 runs (164 atoms): 504 to 680 s each on 16 vCPUs (AMD EPYC, Intel Xeon)."]}